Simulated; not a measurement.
{"formula": "KCuTe", "space_group": "P-6m2", "property": "effective masses", "method": {"name": "r²SCAN+rVV10 without spin–orbit coupling or phonons, as the bare bands' conductivity masses, averaged over each edge's carriers at 300 K", "program": "The DFT code and BoltzTraP2 26.3.1", "known_error": "In our tests against HSE06 with spin–orbit coupling, r²SCAN's mean masses were 8% off for the electrons of 12 semiconductors and 13% off for the holes of nine, which were mostly too light."}, "notes": ["A carrier's mass is the harmonic mean over directions.", "The distance to the next band is the least at one k-point, among the states within 0.1 eV of the edge.", "Spin–orbit coupling on its heavy atoms can change the masses markedly.", "Spin–orbit coupling splits a degenerate valence top, and can make the holes' density-of-states mass lighter.", "The remaining notes are on the crystal's structure and ground state.", "r²SCAN+rVV10 puts Cu's and Ag's filled d levels too high, so such a compound's gap is typically 0.6 to 1.1 eV too narrow, and can close.", "With spin–orbit coupling a gap in r²SCAN+rVV10 is usually too narrow, so it needn't be nearer the real one than the gap without."], "structure": {"cell": {"a": 4.411, "c": 5.008}, "sites": [["K", "1a", 0, 0, 0], ["Cu", "1d", "1/3", "2/3", 0.5], ["Te", "1f", "2/3", "1/3", 0.5]], "relaxed_in": "r²SCAN+rVV10", "starting_structure": "a calculated one from the Alexandria database"}, "values": {"electron_mass_mₑ": 0.2, "electron_masses_by_direction_mₑ": {"in the ab plane": 0.15, "along c": 0.48}, "electron_density_of_states_mass_mₑ": 0.22, "effective_density_of_conduction_states_at_300_K_per_cm3": 2.7e+18, "conduction_bottom_at": "Γ", "distance_to_the_next_conduction_band_eV": 1.29, "hole_mass_mₑ": 0.41, "hole_masses_by_direction_mₑ": {"in the ab plane": 0.28, "along c": 5.8}, "hole_density_of_states_mass_mₑ": 1.1, "effective_density_of_valence_states_at_300_K_per_cm3": 3.1e+19, "valence_top_at": "A", "distance_to_the_next_valence_band_eV": 0.0}, "ground_state": {"method": "r²SCAN+rVV10", "program": "dft", "energy_above_hull_meV_per_atom": 10, "magnetic_order": "none"}, "notes_on_the_results": {"notes": ["Two bands meet at the valence top, to within 5 meV.", "The remaining notes are on the crystal's structure and ground state.", "Another structure of this formula, a measured one (COD 7221373) in space group P6_3/mmc, lies 8 meV per atom below the crystal."]}, "run_times": {"this_property": ["r²SCAN+rVV10 single point with band energies, 6 runs (3 atoms, 294 k-points): from 11 s (bands at 175 k-points) to 18 s (bands at 320 k-points) on 4 vCPUs (Intel Xeon), summing to 88 s.", "BoltzTraP2, band interpolation and Boltzmann transport (3 atoms, 3 bands, 567 irreducible k-points): 39 s on 4 vCPUs (AMD EPYC).", "Together these used 8.5 vCPU-minutes."]}}